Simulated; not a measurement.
{"formula": "Mg2CdZnS4", "space_group": "I-42m", "property": "pair of antisites", "of": {"defect": "Mg and Zn on each other's sites", "charge": 0}, "method": {"name": "r²SCAN supercell, relaxed in a fixed cell", "program": "dft", "known_error": "It wasn't checked against measurement; in our tests larger cells changed it by up to 0.52 eV, and may change it by more where the two atoms aren't neighbours or leave their sites."}, "notes": ["Two nearby atoms of unlike elements, from among Cd, Mg and Zn, were exchanged in a supercell of 64 atoms that repeats every 11.3 Å, and all atoms were relaxed in the fixed cell.", "Only the neutral defect was calculated, though in a crystal with a gap a charged one may cost less.", "The remaining notes are on the crystal's structure and ground state.", "The gap in r²SCAN is typically 20 to 30% too narrow, by our tests."], "values": {"energy_to_exchange_two_nearby_atoms_eV": 0.02}, "structure": {"cell": {"a": 5.669, "c": 11.184}, "sites": [["Mg", "4d", 0, 0.5, 0.25], ["Cd", "2a", 0, 0, 0], ["Zn", "2b", 0, 0, 0.5], ["S", "8i", 0.2348, 0.2348, 0.3748]], "relaxed_in": "r²SCAN", "starting_structure": "a calculated one from the Alexandria database"}, "ground_state": {"method": "r²SCAN", "program": "dft", "energy_above_hull_meV_per_atom": 22, "magnetic_order": "none"}, "notes_on_the_results": {"notes": ["The cheapest pair is Mg–Zn (3.98 Å), whose exchange takes 0.02 eV.", "The mean distance to the atoms that were nearest to each site goes from 2.45 to 2.36 Å with Zn on Mg's site (4 S) and from 2.35 to 2.43 Å with Mg on Zn's site (4 S).", "The crystal's gap in r²SCAN is 2.91 eV, and the swap leaves no level deep in it, and no free electrons or holes.", "A learned potential (PET-OMat) gave DFT its first guesses, and found no other low minimum by pushing the atoms around this pair, leaving aside any in which it goes back. Also relaxed: Cd–Mg (3.98 Å), 0.02 eV higher; Cd–Zn (4.01 Å), 0.12 eV higher."]}, "run_times": {"this_property": ["The learned potential PET-OMat, relaxations of a supercell with an antisite pair (64 atoms, 3 defect positions): 27 s on 16 vCPUs (AMD EPYC).", "r²SCAN relaxation in a fixed cell, 4 runs (64 atoms, 9 k-points): from 29 s (3 steps) to 36 s (4 steps) on 16 vCPUs (AMD EPYC), summing to 2.1 min.", "r²SCAN single point, 9 runs (64 atoms): from 31 s (16 k-points) to 52 s (9 k-points, spin-polarised) on 16 vCPUs (AMD EPYC), summing to 6.2 min.", "r²SCAN single point, 2 runs (8 atoms): 6 s (72 k-points) and 8 s (128 k-points) on 4 vCPUs (AMD EPYC).", "Together these used 2.4 vCPU-hours.", "Its runs, timed or not, include those on the perfect crystal."]}}